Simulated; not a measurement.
{"formula": "Sc4CoZn", "space_group": "C2/c", "property": "plasma frequency and Fermi velocity", "method": {"name": "r²SCAN", "program": "The DFT code and BoltzTraP2 26.3.1", "known_error": "In our tests on 28 metals, its plasma frequencies missed the measured ones by 13% in the median and were mostly too high, most of all in the magnets Fe and FeSn, at 1.7 and 2.6 times the measured."}, "notes": ["BoltzTraP2 interpolated the bands from 5050 irreducible k-points. The sums over the Fermi surface are at 300 K, without spin–orbit coupling. The plasma frequency is Drude's, unscreened. All electrons are taken to have one mean free path λ, which isn't calculated. Correlations that make electrons heavier are left out.", "These are the figures of the magnetic order that is given, and can change much with that order.", "The remaining notes are on the crystal's structure and ground state.", "r²SCAN puts the magnetic metals Cr, Fe and Co too low in energy beside many of their compounds, so one that has been made can seem unstable, most of all where that element is among its competing phases."], "caution": "The crystal's structure or ground state is in some doubt; see the notes after the results.", "structure": {"cell": {"a": 7.935, "b": 11.408, "c": 5.563, "beta": 105.07}, "sites": [["Sc", "8f", 0.1061, 0.1668, 0.0406], ["Sc", "8f", 0.2089, 0.4191, 0.4012], ["Co", "4e", 0, 0.0022, 0.25], ["Zn", "4e", 0, 0.6302, 0.25]], "relaxed_in": "r²SCAN", "starting_structure": "a guess, made by putting other elements into a known structure and scaling its cell"}, "values": {"plasma_frequency_eV": 1.56, "rms_fermi_velocity_1e5_m_per_s": 1.65, "resistivity_times_mean_free_path_1e-16_ohm_m2": 36.6, "lowest_plasma_frequency_eV": 1.42, "highest_plasma_frequency_eV": 1.7, "resistivity_times_mean_free_path_along_best_axis_1e-16_ohm_m2": 33.3, "resistivity_times_mean_free_path_along_worst_axis_1e-16_ohm_m2": 40.9}, "ground_state": {"method": "r²SCAN", "program": "dft", "energy_above_hull_meV_per_atom": 59, "magnetic_order": "antiferromagnetic"}, "notes_on_the_results": {"notes": ["The plasma frequency is 1.70 eV at 2° from a, 1.54 along b and 1.42 at 2° from the normal to the ab plane, with a root mean square of 1.56. On their own k-mesh, these sums have 0.69 states per eV and atom at the Fermi level.", "The resistivity times λ is 33.3 × 10⁻¹⁶ Ω m² at 2° from a, 36.4 along b and 40.9 at 2° from the normal to the ab plane, with a harmonic mean of 36.6.", "The remaining notes are on the crystal's structure and ground state.", "Another structure of this formula, one from Alexandria in space group F-43m, lies 30 meV per atom below the crystal.", "DFT often gives a metal weak moments that the real one lacks, so this one's may not be real."]}, "run_times": {"this_property": ["r²SCAN single point with band energies, 26 runs (24 atoms, 300 k-points, spin-polarised): from 2.9 min (bands at 388 k-points) to 11 min (bands at 308 k-points) on 16 vCPUs, summing to 2.9 h.", "BoltzTraP2, band interpolation and Boltzmann transport, 4 runs (24 atoms): from 5 s (28 bands, 98 irreducible k-points) to 15 s (30 bands, 1,826 irreducible k-points) on 4 vCPUs (AMD EPYC), summing to 33 s.", "BoltzTraP2, band interpolation and Boltzmann transport (24 atoms, 30 bands, 5,050 irreducible k-points): 60 s on 32 vCPUs (AMD EPYC).", "Together these used 46 vCPU-hours."]}}